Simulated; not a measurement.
{"formula": "BaCaSn", "space_group": "P4/nmm", "property": "Bader charges", "method": {"name": "r²SCAN, with Bader's analysis of the density", "program": "our DFT code", "known_error": "In our tests on over 100 crystals, our DFT code's and VASP's mean charges of an element differed by 0.01 e in the median, and by about 0.3 e at most, in perchlorates, where our DFT code's match a calculation with all the electrons."}, "notes": ["A Bader charge is not an oxidation state: in a salt it's usually smaller, and in an alloy it also counts how the atoms share the space.", "Our own script averages the atoms' charges, and gives any maximum of the density on a bond between two like atoms of a non-metal or metalloid to those atoms.", "The values leave out spin–orbit coupling.", "The remaining notes are on the crystal's structure and ground state.", "With spin–orbit coupling a gap in r²SCAN is usually too narrow, so it needn't be nearer the real one than the gap without."], "caution": "The crystal's structure or ground state is in some doubt; see the notes after the results.", "values": {"mean_charges_e": {"Ba": 1.19, "Ca": 1.29, "Sn": -2.48}, "mean_basin_volumes_Å3": {"Ba": 35.1, "Ca": 16.9, "Sn": 64.9}}, "structure": {"origin_choice": 2, "cell": {"a": 5.272, "c": 8.415}, "sites": [["Ba", "2c", 0.25, 0.25, 0.3555], ["Ca", "2a", 0.75, 0.25, 0], ["Sn", "2c", 0.25, 0.25, 0.7759]], "relaxed_in": "r²SCAN", "starting_structure": "a calculated one from the Alexandria database"}, "ground_state": {"method": "r²SCAN", "program": "our DFT code", "energy_above_hull_meV_per_atom": 11, "magnetic_order": "none"}, "notes_on_the_results": {"notes": ["The remaining notes are on the crystal's structure and ground state.", "The crystal lies 11 meV per atom above another structure of this formula, one from the Materials Project in space group Pnma.", "In r²SCAN, a gap as narrow as this crystal's is often half the real one, or less."]}, "run_times": {"this_property": ["Our DFT code, r²SCAN single point with Bader charges (6 atoms, 150 k-points): 9 s on 4 vCPUs (AMD EPYC)."]}}